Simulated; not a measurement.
{"title": "On amorphous Al₂O₃ with 7.2 F per nm², one Al atom takes 1 PMe₃", "sort": "ligand addition", "process": "A model of a step in thermal atomic layer etching. Materials and reagents are varied systematically, so this pair needn't be a known or workable etch.", "surface": "amorphous Al₂O₃ with 7.2 F per nm². The reacting atom is one of the top Al atoms, chosen for its bonds to F. It starts with 2 O and 2 F as neighbours, of which 1 F is terminal.", "notation": "Each energy is that of its equation's right side less the left, so it's negative where energy is released. What isn't in square brackets is a gas. PMe₃ is trimethylphosphine.", "series": [{"series": "On fluorides and fluorinated surfaces, a metal atom takes 1 PMe₃", "what_changes": "the surface", "here": "amorphous Al₂O₃ with 7.2 F per nm²"}, {"series": "On surfaces of Al₂O₃ that end in a halide, a metal atom takes 1 PMe₃", "what_changes": "the face or the site", "here": "amorphous Al₂O₃ with 7.2 F per nm²"}, {"series": "On amorphous Al₂O₃ with 7.2 F per nm², one Al atom takes 1 of a neutral base", "what_changes": "the ligand", "here": "PMe₃"}, {"series": "On amorphous Al₂O₃ with 7.2 F per nm², one Al atom takes one PMe₃ after another", "what_changes": "their number", "here": 1}], "method": {"slab": "The slab was cut from a glass that the learned potential PET-MAD-S 1.6 quenched from the melt, and that r²SCAN+rVV10 relaxed to zero stress. Its lower part is held, and carries three split water molecules. That potential placed the water, and annealed the slab, and r²SCAN+rVV10 then chose among several forms. The top's F atoms took the places of the hydroxyls from four split water molecules. A search with that potential then led to a lower form of its top, which DFT confirmed and relaxed. For this record DFT relaxed all but the 52 held atoms of the slab's 103 (Al₃₆H₆O₅₃F₈), in a periodic cell of 10.36 by 10.70 Å at 90° (1.11 nm²) that is 30 Å high.", "dft": "Plane-wave PAW DFT in our DFT code, with a cutoff of 570 eV (around which the plane waves fade out), the Γ point alone, Gaussian smearing of 0.02 eV and a dipole correction. Each gas is one molecule in a box, at the same cutoff. Structures were converged on r²SCAN+rVV10's own forces, to 0.03 eV/Å unless a doubt says otherwise, by our optimiser, in which a learned potential only chooses the next point. Each energy is then a single point with a search for lower electronic states, magnetic ones included. The values in HSE06-D3(BJ), rev-vdW-DF2, RPBE and ωB97M-V are such single points on r²SCAN+rVV10's structures, and not those methods' own minima or saddles. RPBE has no dispersion term, so can put a state that dispersion binds, as it does a large adsorbed molecule, far too high.", "search": "Each changed surface was searched with the potential PET-MAD-S 1.6, learned from r²SCAN without spin, with D3(BJ) added, in 192 to 576 relaxations from random starts, short hot dynamics, ligands placed anew and hops of anions. Only forms in which every ligand is whole and bonded to the reacting atom, and no other metal atom has moved by over 1.6 Å, were counted. Those counts include a deeper search, from new starts and with more moves of anions, for the surface without its Al atom and 3 F. Molecules' shapes and spins were searched with the learned potential OrbMol-v2. DFT relaxed the lowest one or few of each, and its own lowest is given. A lower form may exist."}, "known_errors": ["This sort of step hasn't been checked against measurements on surfaces.", "A search with twice the effort and another seed led DFT to a form of one of the changed surfaces over 0.1 eV lower in 11 of 46 repeated cases (by up to 1.33 eV). Those repeats were made without any deeper search. On halides, slabs with 1.5 to 2.1 times the atoms changed 12 cases' energies by 0.076 eV on average (2.1% of their mean size), and by at most 0.22. VASP, on the same structures and where it found the same total moments, changed 26 cases' energies by 0.035 eV on average (1.3% of their mean size), and by at most 0.18. A finer k-mesh changed 24 cases' energies by 0.007 eV on average (0.2% of their mean size), and by at most 0.08.", "With two or more ligands on the atom, one search alone can miss a far lower form. ", "Molecules and crystals passed our check of the changes between like cases, against measured or tabulated enthalpies, which include the vibrations that these energies lack. r²SCAN+rVV10's mean errors, with their shares of the enthalpies' mean size, were 0.17 eV (5%) for 19 sublimations of halides, 0.10 eV (9%) for 13 gaseous dimers and adducts, 0.31 eV (33%) for 9 gas reactions that each exchange two to four F for Cl (half of it from InF₃ alone) and 0.33 eV (35%) for 4 reactions that form gaseous acetylacetonates. In the first two groups its values mostly lie above the enthalpies. On r²SCAN+rVV10's structures the four shares were 4, 8, 50 and 52% in HSE06-D3(BJ); 11, 10, 39 and 46% in rev-vdW-DF2; 43, 42, 41 and 53% in RPBE; 4, 5, 35 and 24% in ωB97M-V.", "Energies are electronic ones, extrapolated to no smearing, with no zero-point, thermal or entropy terms and no spin–orbit coupling. They hold for this slab and coverage, and the slab's size wasn't varied for this case.", "These are differences between minima. No barrier was calculated, nor any decomposition of the ligands, and each gas is the one written molecule, though some would condense or form larger ones."], "doubts": ["This is one patch of 1.1 nm² of one glass, whose sites differ from each other and from other patches'."], "values": [{"quantity": "energy to take up the last ligand", "definition": "[the starting surface] + PMe₃ → [the surface with 1 PMe₃ on its Al atom]", "eV": {"r²SCAN+rVV10": -1.67, "HSE06-D3(BJ)": -1.79, "rev-vdW-DF2": -1.51, "RPBE": -0.76, "ωB97M-V": -1.59}, "agreement": "The 4 methods with dispersion agree on the sign, and span 0.28 eV, or 17% of r²SCAN+rVV10's value. RPBE, without dispersion, has the same sign as r²SCAN+rVV10."}, {"quantity": "energy for the atom to leave with its ligands", "definition": "[the surface with 1 PMe₃ on its Al atom] → [the surface without its Al atom and 3 F] + AlF₃(PMe₃)", "eV": {"r²SCAN+rVV10": 3.31, "HSE06-D3(BJ)": 3.34, "rev-vdW-DF2": 2.76, "RPBE": 1.2, "ωB97M-V": 3.22}, "agreement": "The 4 methods with dispersion agree on the sign, and span 0.58 eV, or 18% of r²SCAN+rVV10's value. RPBE, without dispersion, has the same sign as r²SCAN+rVV10."}, {"quantity": "energy for the atom to leave as its plain halide", "definition": "[the starting surface] → [the surface without its Al atom and 3 F] + AlF₃", "eV": {"r²SCAN+rVV10": 3.32, "HSE06-D3(BJ)": 3.21, "rev-vdW-DF2": 2.76, "RPBE": 1.75, "ωB97M-V": 3.16}, "agreement": "The 4 methods with dispersion agree on the sign, and span 0.56 eV, or 17% of r²SCAN+rVV10's value. RPBE, without dispersion, has the same sign as r²SCAN+rVV10."}, {"quantity": "energy of the whole removal from this site", "definition": "[the starting surface] + PMe₃ → [the surface without its Al atom and 3 F] + AlF₃(PMe₃)", "eV": {"r²SCAN+rVV10": 1.64, "HSE06-D3(BJ)": 1.54, "rev-vdW-DF2": 1.26, "RPBE": 0.44, "ωB97M-V": 1.63}, "agreement": "The 4 methods with dispersion agree on the sign, and span 0.38 eV, or 23% of r²SCAN+rVV10's value. RPBE, without dispersion, has the same sign as r²SCAN+rVV10."}], "notes": ["With 1 PMe₃, 1 of the surface's own F has gone to a new site, and that state's energy includes this, on which the methods can differ much."], "states": {"about": "All of these are r²SCAN+rVV10's, unless a key names another method. An atom's number is its place in the cell, and a bonded neighbour is any atom within about 1.3 times the sum of the covalent radii. A slab's gap and edges are those of the whole thin slab at its k-points, surface states and underside included, so they aren't the material's own. Where a molecule has no bound empty level, its LUMO is a state of its box. The dipole is the whole cell's, and is positive where its positive end is on top. Numbers differ from state to state. Positions are those of the reacting atom, its ligands and their bonded neighbours, or of the atoms around a vacancy, with the vacuum along +z.", "each": [{"state": "the starting surface", "formula": "Al₃₆H₆O₅₃F₈", "bonded_neighbours_Å": {"Al84": "F101 1.64, F100 1.75, O86 1.78, O87 1.80"}, "bonds_that_tie_it_to_the_surface_Å": {"Al84": [1.75, 1.78, 1.8]}, "bader_charges_e": {"Al84": 2.6}, "gap_eV": {"r²SCAN+rVV10": 4.63, "HSE06-D3(BJ)": 5.66}, "band_edges_from_the_vacuum_eV": {"r²SCAN+rVV10": {"highest_filled": -8.27, "lowest_empty": -3.63}, "HSE06-D3(BJ)": {"highest_filled": -9.13, "lowest_empty": -3.47}}, "dipole_e_Å": -1.2, "positions_Å": "Al84 7.92 0.13 15.73; O86 7.71 1.89 15.75; O87 6.61 -0.63 14.77; F100 9.49 0.29 14.96; F101 8.12 -0.68 17.14"}, {"state": "the surface with 1 PMe₃ on its Al atom", "formula": "Al₃₆PC₃H₁₅O₅₃F₈", "other_starts_relaxed_by_dft_lie_higher_by_eV": [0.51], "bonded_neighbours_Å": {"Al84": "F100 1.79, O86 1.84, O87 1.86, O70 1.96, P104 2.43"}, "bonds_that_tie_it_to_the_surface_Å": {"Al84": [1.79, 1.84, 1.86, 1.96]}, "ligands'_bonds_to_metal_atoms_Å": ["PMe₃: P104–Al84 2.43"], "rise_from_its_starting_place_Å": -0.38, "bader_charges_e": {"Al84": 2.54, "P104": 1.53, "sum over the ligands": 0.12}, "gap_eV": {"r²SCAN+rVV10": 4.59, "HSE06-D3(BJ)": 5.62}, "band_edges_from_the_vacuum_eV": {"r²SCAN+rVV10": {"highest_filled": -7.13, "lowest_empty": -2.54}, "HSE06-D3(BJ)": {"highest_filled": -7.98, "lowest_empty": -2.36}}, "dipole_e_Å": -0.52, "positions_Å": "O70 8.69 -1.45 14.06; Al84 8.09 -0.11 15.35; O86 7.73 1.69 15.45; O87 6.43 -0.71 14.77; F100 9.78 0.44 15.59; P104 7.80 -0.90 17.63; C105 7.65 0.55 18.70; C106 6.27 -1.83 17.89; C107 9.14 -1.88 18.34; H108 6.81 1.17 18.36; H109 7.46 0.23 19.72; H110 8.56 1.15 18.65; H111 6.37 -2.82 17.43; H112 5.44 -1.31 17.43; H113 6.10 -1.96 18.96; H114 8.99 -1.99 19.42; H115 9.14 -2.87 17.89; H116 10.09 -1.39 18.15"}, {"state": "PMe₃", "formula": "PC₃H₉", "bader_charges_e": {"P1": 1.6}}, {"state": "the surface without its Al atom and 3 F", "formula": "Al₃₅H₆O₅₃F₅", "other_starts_relaxed_by_dft_lie_higher_by_eV": [0.28, 0.71], "bonded_neighbours_Å": {"O84": "Al82 1.69, Al75 1.70", "Al82": "O74 1.68, O84 1.69, O53 1.78, O85 1.92", "Al72": "O74 1.68, O78 1.76, O70 1.80, O59 1.88", "O85": "Al60 1.76, Al51 1.79, Al82 1.92", "Al63": "O77 1.72, O52 1.79, O66 1.80, O48 1.81", "Al60": "O67 1.76, O85 1.76, O47 1.77, O48 1.79", "Al62": "O80 1.75, O67 1.79, O53 1.79, O69 1.83", "Al51": "O85 1.79, O38 1.80, O64 1.82, O59 1.85"}, "gap_eV": {"r²SCAN+rVV10": 4.07, "HSE06-D3(BJ)": 5.1}, "dipole_e_Å": -1.22, "positions_Å": "Al51 5.98 -0.50 11.75; Al60 8.16 1.92 12.06; Al62 6.11 3.45 13.72; Al63 11.06 1.40 13.57; Al72 7.09 -2.19 13.90; Al82 6.81 0.66 14.44; O84 8.17 1.27 15.23; O85 7.17 0.56 12.56"}, {"state": "AlF₃(PMe₃)", "formula": "AlPC₃H₉F₃", "bonded_neighbours_Å": {"Al1": "F3 1.66, F4 1.66, F2 1.66, P5 2.42"}, "bader_charges_e": {"Al1": 2.56, "F2": -0.89, "F3": -0.89, "F4": -0.89, "P5": 1.58}, "homo_lumo_gap_eV": {"r²SCAN+rVV10": 7.04, "HSE06-D3(BJ)": 7.3}, "positions_Å": "Al1 8.47 10.64 9.59; F2 6.98 10.59 10.33; F3 8.64 11.78 8.39; F4 9.78 10.44 10.59; P5 8.47 8.58 8.34; C6 7.20 8.53 7.04; C7 8.15 7.12 9.37; C8 10.03 8.24 7.49; H9 6.22 8.66 7.50; H10 7.23 7.59 6.49; H11 7.36 9.36 6.35; H12 8.15 6.21 8.77; H13 7.19 7.23 9.86; H14 8.92 7.05 10.13; H15 10.84 8.20 8.22; H16 9.99 7.30 6.94; H17 10.25 9.06 6.80"}, {"state": "AlF₃", "formula": "AlF₃", "bonded_neighbours_Å": {"Al1": "F4 1.63, F3 1.63, F2 1.63"}, "bader_charges_e": {"Al1": 2.6, "F4": -0.87}}]}, "run_times": ["r²SCAN+rVV10 relaxation in our DFT code, with the learned potential PET-MAD choosing the steps, 9 runs (99 to 116 atoms): 34 to 123 s each on 16 vCPUs (AMD EPYC, Intel Xeon, Intel Xeon 6975P-C).", "r²SCAN+rVV10 single point in our DFT code, with a search for lower electronic states, 9 runs (99 to 116 atoms): 38 to 70 s each on 16 vCPUs (AMD EPYC, Intel Xeon).", "search for low forms with the learned potential PET-MAD and D3(BJ), 5 runs (99 to 116 atoms): 1,644 to 3,803 s each on 16 vCPUs (AMD EPYC, Intel Xeon).", "search for low forms with the learned potential PET-MAD and D3(BJ) (103 atoms): 2,153 s on 32 vCPUs (Intel Xeon).", "rev-vdW-DF2 single point in our DFT code, with a search for lower electronic states, 4 runs (99 to 116 atoms): 43 to 75 s each on 16 vCPUs (AMD EPYC, Intel Xeon).", "RPBE single point in our DFT code, with a search for lower electronic states, 4 runs (99 to 116 atoms): 21 to 43 s each on 16 vCPUs (AMD EPYC).", "HSE06-D3(BJ) single point in our DFT code, with a search for lower electronic states, 2 runs (99 to 103 atoms): 13 to 14 s each on one H200.", "ωB97M-V single point in our DFT code, with a search for lower electronic states, 2 runs (99 to 103 atoms): 22 to 26 s each on one H200.", "HSE06-D3(BJ) single point in our DFT code, with a search for lower electronic states, 2 runs (99 to 116 atoms): 328 to 360 s each on 16 vCPUs (Intel Xeon).", "ωB97M-V single point in our DFT code, with a search for lower electronic states, 2 runs (99 to 116 atoms): 500 to 531 s each on 16 vCPUs (Intel Xeon).", "search for a molecule's low forms with the learned potential OrbMol-v2, 3 runs (4 to 17 atoms): 17 to 47 s each on 8 vCPUs (AMD EPYC).", "r²SCAN+rVV10 relaxation of a molecule in our DFT code, with the learned potential OrbMol-v2 choosing the steps, 3 runs (4 to 17 atoms): 13 to 58 s each on 16 vCPUs (AMD EPYC).", "r²SCAN+rVV10 single point of a molecule in our DFT code, with a search for lower electronic states, 3 runs (4 to 17 atoms): 29 to 59 s each on 8 vCPUs (AMD EPYC).", "rev-vdW-DF2 single point of a molecule in our DFT code, with a search for lower electronic states, 3 runs (4 to 17 atoms): 18 to 78 s each on 8 vCPUs (AMD EPYC).", "RPBE single point of a molecule in our DFT code, with a search for lower electronic states, 3 runs (4 to 17 atoms): 10 to 36 s each on 8 vCPUs (AMD EPYC).", "HSE06-D3(BJ) single point of a molecule in our DFT code, with a search for lower electronic states, 2 runs (4 to 13 atoms): 20 to 32 s each on 8 vCPUs (AMD EPYC).", "ωB97M-V single point of a molecule in our DFT code, with a search for lower electronic states, 2 runs (4 to 13 atoms): 63 to 83 s each on 8 vCPUs (AMD EPYC).", "HSE06-D3(BJ) single point of a molecule in our DFT code, with a search for lower electronic states (17 atoms): 13 s on one H200.", "ωB97M-V single point of a molecule in our DFT code, with a search for lower electronic states (17 atoms): 24 s on one H200."]}